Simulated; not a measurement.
{"material": "amorphous SiO₂/largely crystalline HfO₂ with an oxide layer of 50% Mg and 50% Ti", "family": "dipole layers between amorphous silica and largely crystalline hafnia", "design": {"dopant": "Mg", "codopant": "Ti", "share": 50}, "added_cations_1e14_per_cm2": {"Mg": 3.63, "Ti": 3.63}, "method": "Learned potentials made this structure. NEP89 quenched the two films, and PET-MAD relaxed them, and then, with every mass set to 25 u, melted the middle of the stack at 5000 K, held it at 3200 K for 4.5 ps, cooled it to 1400 K in 9 ps and then to 100 K, and relaxed it. r²SCAN at 500 eV (PAW, Γ point, dipole correction) then relaxed it for up to 12 steps, towards 0.12 eV/Å. Atoms tagged 0 stayed where the potentials put them, and those tagged 2 moved as one body. The undoped stacks' and crystalline oxides' values were calculated beforehand in the DFT code, with the same PAW files. A threshold shift is the vacuum step of a blank, which is the same stack with a layer of HfO₂, less this stack's.", "check_against_measurements": "This method missed its check: for six elements, differences between mean shifts were 0.32 V off, where 0.25 was allowed and predicting no change gives 0.44. That supports a large change's direction, and not its size. The other quantities are unchecked. Measured with Ti alone, in other stacks: about +0.25 V for 1 nm of its oxide (Maeng et al., Applied Physics Letters 96, 082905, 2010).", "limits": "There is no silicon channel, gate metal or fixed charge, and the layer was put at the interface by hand. The potentials have no explicit long-range electrostatics. PET-MAD's energies favour large dipoles more than r²SCAN's do, so it probably exaggerates differences between layers. The slab's free faces can set its gap. The melt's height is fixed by an assumed volume for each oxide, which the added thickness mostly repeats.", "note": "This is one small glass. Its step scatters from glass to glass by 0.6 to 1.2 V, depending on the layer, so only the mean of many is a prediction. A state's shares are as the DFT code divides it among the atoms, and another division would give other shares.", "zero_of_the_shifts": "The blank only adds HfO₂ to HfO₂, which should shift nothing, yet its vacuum step lies 0.26 ± 0.05 V from that of the stack with no layer, for an unknown cause. So the zero of these shifts is unsure by about that much, and those from the blank were mostly more negative than the measured ones. This layer's mean shift is negative from the blank and positive from the stack with no layer, so the calculation doesn't show which way it moves a threshold.", "threshold_shift_of_all_cells_V": {"mean": -0.203, "standard_error": 0.084, "cells": 128, "mean_from_the_stack_with_no_layer": 0.062}, "r2SCAN": {"vacuum_step_hafnia_less_silica_eV": -2.665, "slab_gap_eV": 2.166, "highest_filled_state_shares": {"O": 0.95, "Si": 0.04, "Hf": 0.0, "Ti": 0.0, "Mg": 0.01}, "lowest_empty_state_shares": {"O": 0.19, "Si": 0.0, "Hf": 0.03, "Ti": 0.77, "Mg": 0.0}, "threshold_shift_V": 1.073, "largest_force_left_eV_per_angstrom": 0.075, "dopants": {"Mg": {"effective_coordination_number": 4.27, "oxygen_bond_angstrom": 2.025, "share_of_its_oxygens_on_Si": 0.35, "share_of_its_oxygens_on_Hf": 0.76}, "Ti": {"effective_coordination_number": 4.38, "oxygen_bond_angstrom": 1.855, "share_of_its_oxygens_on_Si": 0.35, "share_of_its_oxygens_on_Hf": 0.65}}, "Si_O_Si_bridges": 41, "oxygens_on_one_Si": 14, "O_O_bonds": 0}, "structure_from_the_learned_potentials": {"cell_angstrom": [10.5, 10.5, 28.0], "elements": "O O O Si O Si O Si O O O Si Si O Si O Si O O Si O O O Si Si O O O Si Si O Si O Si O Si O Si O Si O O Si O Si O O O O Si O O O O O O O O O O Si O Si O Si O O O O O Si O O O O O Hf O Hf Hf Hf Hf O O O O Hf O O Hf O O Hf O O Hf O O Hf O O O Hf O O O O Hf O Hf Hf O O O Hf O Hf O Hf O Hf O O Hf O O O O O O O O O O Hf Hf O Hf O Hf O O Hf O O Ti O Mg O O O O Mg Mg O O O Mg Ti Ti O O Ti O", "tags": "00010110010111000001011011011100011010101001101101001010110000110101000111112111221121212222221222112111212122122211121211122221211211212212211211111111111111111111", "positions_angstrom": [[5.747, 2.725, 7.402], [1.735, 3.892, 5.433], [0.318, 4.396, 7.58], [6.246, 3.069, 8.89], [6.294, 5.914, 7.262], [1.069, 5.261, 14.508], [2.326, 4.063, 9.522], [0.259, 4.372, 5.952], [9.318, 0.576, 5.172], [8.408, 4.978, 13.143], [5.131, 6.697, 5.166], [9.73, 8.324, 11.185], [0.988, 4.901, 9.007], [3.47, 3.128, 11.713], [8.843, 1.992, 5.832], [10.344, 5.91, 5.549], [7.461, 5.685, 8.364], [9.013, 8.357, 5.812], [1.593, 8.544, 7.536], [6.766, 7.987, 10.325], [6.5, 4.325, 5.211], [5.816, 8.882, 9.33], [10.344, 9.235, 12.365], [5.953, 2.95, 5.813], [1.624, 7.914, 9.034], [9.429, 6.881, 11.963], [3.918, 0.04, 8.398], [10.34, 4.97, 10.062], [7.317, 8.738, 14.786], [4.298, 8.964, 8.729], [9.634, 3.344, 5.342], [9.035, 6.769, 6.014], [1.346, 0.962, 8.204], [3.629, 4.177, 10.486], [2.462, 0.564, 12.586], [6.416, 5.857, 5.633], [0.346, 8.265, 9.987], [2.049, 9.017, 6.053], [6.986, 1.844, 9.611], [10.226, 0.905, 8.235], [7.172, 6.458, 9.762], [4.352, 7.884, 7.505], [3.193, 3.701, 6.161], [1.678, 6.354, 8.746], [9.007, 6.41, 13.504], [0.735, 9.336, 5.196], [3.059, 8.439, 9.678], [3.832, 5.656, 11.158], [9.304, 1.963, 7.401], [8.313, 1.65, 10.564], [8.743, 6.346, 7.586], [9.842, 10.011, 7.508], [4.319, 4.747, 18.323], [4.4, 3.028, 5.248], [8.239, 8.649, 10.569], [3.531, 5.275, 6.642], [5.788, 7.746, 11.583], [5.019, 3.748, 9.696], [7.236, 1.981, 5.497], [2.794, 10.474, 6.161], [9.833, 9.723, 5.908], [7.792, 6.409, 5.058], [6.908, 0.688, 13.011], [8.704, 2.952, 11.43], [3.943, 6.858, 6.269], [9.594, 1.028, 9.738], [7.516, 4.09, 8.681], [6.919, 9.677, 13.554], [2.828, 7.73, 5.455], [3.059, 2.506, 7.284], [2.815, 0.906, 7.513], [7.737, 0.585, 11.641], [3.989, 2.295, 17.321], [7.272, 2.105, 17.023], [10.358, 6.348, 14.447], [7.812, 7.61, 17.238], [0.471, 5.466, 22.511], [5.803, 2.637, 19.248], [7.704, 6.421, 18.804], [2.559, 3.882, 17.697], [2.222, 8.13, 21.407], [7.47, 5.467, 22.511], [4.097, 9.859, 17.419], [9.488, 5.424, 18.55], [7.471, 6.719, 20.928], [5.64, 0.069, 19.17], [9.22, 8.13, 21.41], [2.005, 0.02, 18.586], [7.468, 3.995, 21.124], [5.717, 2.879, 21.414], [0.469, 9.245, 21.124], [9.219, 4.319, 22.939], [7.472, 0.214, 22.517], [7.468, 1.468, 20.936], [5.755, 7.522, 19.083], [0.47, 0.213, 22.518], [5.725, 9.567, 22.939], [2.22, 4.316, 22.941], [3.86, 0.978, 18.801], [2.265, 2.572, 19.331], [7.473, 9.248, 21.12], [7.149, 4.818, 17.757], [5.917, 9.001, 17.727], [3.464, 7.176, 16.775], [5.715, 1.511, 22.89], [8.576, 9.504, 15.59], [2.218, 6.759, 22.879], [0.501, 6.736, 18.862], [5.72, 6.762, 22.881], [3.969, 5.466, 22.51], [1.072, 2.514, 15.134], [3.967, 3.993, 21.121], [9.218, 9.565, 22.942], [9.222, 1.509, 22.89], [8.83, 1.146, 15.719], [1.851, 5.318, 18.792], [1.571, 9.522, 13.347], [2.218, 1.506, 22.892], [0.539, 1.377, 18.757], [5.718, 4.321, 22.936], [2.345, 8.886, 17.147], [5.406, 1.262, 12.939], [9.233, 7.97, 19.297], [2.218, 2.876, 21.416], [0.47, 6.718, 20.926], [3.97, 6.719, 20.926], [2.223, 9.564, 22.937], [2.458, 5.923, 14.034], [9.222, 6.76, 22.883], [7.677, 9.963, 18.085], [1.925, 9.371, 15.3], [0.47, 1.466, 20.934], [6.049, 8.72, 15.765], [1.14, 2.4, 17.161], [9.218, 2.878, 21.415], [5.604, 3.636, 17.307], [3.967, 1.467, 20.934], [5.723, 8.13, 21.407], [2.244, 7.903, 19.205], [3.972, 0.214, 22.517], [3.975, 9.246, 21.123], [0.347, 8.056, 17.269], [7.306, 1.293, 18.888], [0.47, 3.993, 21.124], [4.677, 4.594, 15.748], [4.203, 7.089, 12.253], [0.534, 3.912, 13.734], [3.762, 6.523, 18.921], [0.012, 0.964, 14.565], [9.486, 3.037, 15.804], [4.902, 6.782, 13.935], [2.95, 2.364, 14.534], [9.008, 3.18, 13.409], [8.854, 4.899, 11.135], [7.781, 1.638, 14.049], [1.52, 4.639, 15.987], [7.942, 7.366, 14.226], [8.888, 3.803, 17.553], [9.154, 8.914, 17.399], [3.891, 6.124, 15.233], [9.9, 0.284, 17.444], [2.853, 8.251, 12.565], [3.654, 1.849, 12.952], [9.176, 2.417, 19.159]]}, "structure_after_r2SCAN": {"cell_angstrom": [10.5, 10.5, 28.0], "elements": "O O O Si O Si O Si O O O Si Si O Si O Si O O Si O O O Si Si O O O Si Si O Si O Si O Si O Si O Si O O Si O Si O O O O Si O O O O O O O O O O Si O Si O Si O O O O O Si O O O O O Hf O Hf Hf Hf Hf O O O O Hf O O Hf O O Hf O O Hf O O Hf O O O Hf O O O O Hf O Hf Hf O O O Hf O Hf O Hf O Hf O O Hf O O O O O O O O O O Hf Hf O Hf O Hf O O Hf O O Ti O Mg O O O O Mg Mg O O O Mg Ti Ti O O Ti O", "tags": "00010110010111000001011011011100011010101001101101001010110000110101000111112111221121212222221222112111212122122211121211122221211211212212211211111111111111111111", "positions_angstrom": [[5.747, 2.725, 7.402], [1.735, 3.892, 5.433], [0.318, 4.396, 7.58], [6.268, 3.043, 8.874], [6.294, 5.914, 7.262], [1.099, 4.94, 14.402], [2.356, 3.995, 9.488], [0.259, 4.372, 5.952], [9.318, 0.576, 5.172], [8.441, 4.745, 13.061], [5.131, 6.697, 5.166], [9.723, 8.164, 11.158], [1.019, 4.85, 9.001], [3.497, 2.987, 11.668], [8.843, 1.992, 5.832], [10.344, 5.91, 5.549], [7.461, 5.685, 8.364], [9.013, 8.357, 5.812], [1.593, 8.544, 7.536], [6.731, 7.938, 10.329], [6.5, 4.325, 5.211], [5.805, 8.866, 9.348], [10.319, 9.043, 12.371], [5.953, 2.95, 5.813], [1.628, 7.878, 9.017], [9.456, 6.694, 11.894], [3.918, 0.04, 8.398], [10.392, 4.846, 10.08], [7.337, 8.437, 14.657], [4.29, 8.961, 8.728], [9.634, 3.344, 5.342], [9.035, 6.769, 6.014], [1.346, 0.962, 8.204], [3.643, 4.071, 10.463], [2.473, 0.387, 12.513], [6.416, 5.857, 5.633], [0.332, 8.183, 9.962], [2.049, 9.017, 6.053], [6.996, 1.78, 9.532], [10.226, 0.905, 8.235], [7.113, 6.422, 9.754], [4.352, 7.884, 7.505], [3.193, 3.701, 6.161], [1.695, 6.312, 8.754], [9.06, 6.164, 13.406], [0.735, 9.336, 5.196], [3.05, 8.421, 9.673], [3.828, 5.547, 11.134], [9.304, 1.963, 7.401], [8.275, 1.501, 10.508], [8.743, 6.346, 7.586], [9.842, 10.011, 7.508], [4.404, 4.252, 18.16], [4.4, 3.028, 5.248], [8.232, 8.528, 10.583], [3.531, 5.275, 6.642], [5.748, 7.688, 11.583], [5.052, 3.684, 9.712], [7.236, 1.981, 5.497], [2.794, 10.474, 6.161], [9.833, 9.723, 5.908], [7.792, 6.409, 5.058], [6.92, 0.433, 12.922], [8.664, 2.761, 11.416], [3.943, 6.858, 6.269], [9.596, 0.936, 9.732], [7.516, 4.09, 8.681], [6.972, 9.417, 13.451], [2.828, 7.73, 5.455], [3.059, 2.506, 7.284], [2.815, 0.906, 7.513], [7.658, 0.389, 11.508], [4.084, 1.81, 17.155], [7.394, 1.633, 16.866], [10.404, 6.052, 14.36], [7.86, 7.163, 17.081], [0.558, 4.922, 22.351], [5.887, 2.148, 19.086], [7.78, 5.946, 18.63], [2.646, 3.417, 17.529], [2.309, 7.587, 21.246], [7.557, 4.923, 22.351], [4.168, 9.365, 17.333], [9.564, 4.943, 18.372], [7.559, 6.175, 20.767], [5.733, -0.393, 19.015], [9.308, 7.586, 21.249], [2.064, -0.456, 18.442], [7.556, 3.451, 20.963], [5.805, 2.335, 21.253], [0.557, 8.701, 20.963], [9.306, 3.775, 22.778], [7.559, -0.33, 22.357], [7.556, 0.924, 20.775], [5.844, 7.029, 18.952], [0.558, -0.33, 22.357], [5.812, 9.023, 22.778], [2.308, 3.773, 22.78], [3.944, 0.498, 18.636], [2.358, 2.084, 19.159], [7.56, 8.704, 20.96], [7.216, 4.34, 17.615], [6.006, 8.539, 17.627], [3.535, 6.708, 16.656], [5.802, 0.967, 22.729], [8.62, 9.13, 15.48], [2.306, 6.215, 22.718], [0.582, 6.233, 18.697], [5.807, 6.218, 22.721], [4.056, 4.923, 22.349], [1.133, 2.19, 14.956], [4.054, 3.45, 20.961], [9.306, 9.022, 22.781], [9.309, 0.965, 22.729], [8.947, 0.73, 15.555], [1.936, 4.813, 18.658], [1.544, 9.376, 13.323], [2.305, 0.963, 22.732], [0.631, 0.919, 18.578], [5.805, 3.777, 22.775], [2.415, 8.426, 17.027], [5.424, 1.019, 12.915], [9.319, 7.458, 19.141], [2.305, 2.332, 21.256], [0.557, 6.174, 20.766], [4.058, 6.175, 20.766], [2.31, 9.021, 22.776], [2.503, 5.564, 13.93], [9.31, 6.216, 22.723], [7.787, 9.463, 18.035], [1.979, 9.029, 15.24], [0.557, 0.923, 20.774], [6.091, 8.421, 15.652], [1.216, 1.955, 16.977], [9.306, 2.335, 21.255], [5.681, 3.158, 17.121], [4.054, 0.924, 20.774], [5.81, 7.587, 21.247], [2.317, 7.396, 19.067], [4.06, -0.33, 22.356], [4.062, 8.703, 20.962], [0.415, 7.594, 17.133], [7.402, 0.824, 18.731], [0.558, 3.45, 20.964], [4.781, 4.166, 15.596], [4.196, 6.95, 12.235], [0.557, 3.609, 13.602], [3.838, 6.023, 18.76], [0.162, 0.548, 14.438], [9.56, 2.642, 15.622], [4.947, 6.484, 13.866], [3.04, 2.156, 14.465], [8.998, 2.951, 13.37], [8.859, 4.674, 11.064], [7.859, 1.322, 13.947], [1.535, 4.271, 15.871], [7.944, 7.065, 14.114], [8.952, 3.336, 17.399], [9.229, 8.458, 17.259], [3.959, 5.702, 15.099], [9.971, -0.17, 17.296], [2.819, 8.061, 12.583], [3.689, 1.652, 12.856], [9.266, 1.944, 19.014]]}, "run_times": ["melt and quench of 2 cells with the learned potential PET-MAD, 64 runs (164 atoms): 3,174 to 5,339 s each on 4 vCPUs (AMD EPYC, Intel Xeon).", "r²SCAN relaxation, 128 runs (164 atoms): 105 to 850 s each on 16 vCPUs (AMD EPYC, Intel Xeon).", "HSE06 single point, 4 runs (164 atoms): 424 to 1,184 s each on 16 vCPUs (AMD EPYC, Intel Xeon)."]}